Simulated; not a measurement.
{"formula": "Gd4B4O11F2", "space_group": "C2/c", "property": "Bader charges", "method": {"name": "r²SCAN, with Bader's analysis of the density", "program": "our DFT code", "known_error": "In our tests on over 100 crystals, our DFT code's and VASP's mean charges of an element differed by 0.01 e in the median, and by about 0.3 e at most, in perchlorates, where our DFT code's match a calculation with all the electrons."}, "notes": ["Sites are numbered by element in the order of the structure's list, and are given only where an element's atoms differ by 0.05 e or more.", "A Bader charge is not an oxidation state: in a salt it's usually smaller, and in an alloy it also counts how the atoms share the space.", "Our own script averages the atoms' charges, and gives any maximum of the density on a bond between two like atoms of a non-metal or metalloid to those atoms.", "The remaining notes are on the crystal's structure and ground state.", "The gap in r²SCAN is typically 20 to 30% too narrow, by our tests.", "r²SCAN can choose the wrong magnetic order, or give one to a crystal that really has none."], "caution": "The crystal's structure or ground state is in some doubt; see the notes after the results.", "values": {"mean_charges_e": {"Gd": 2.26, "B": 2.42, "O": -1.55, "F": -0.83}, "charges_of_unlike_sites_e": {"O1": -1.58, "O2": -1.54, "O3": -1.6, "O4": -1.54, "O5": -1.56, "O6": -1.5}, "mean_basin_volumes_Å3": {"Gd": 13.8, "B": 1.3, "O": 12.0, "F": 12.2}}, "structure": {"cell": {"a": 13.598, "b": 4.638, "c": 13.734, "beta": 91.19}, "sites": [["Gd", "8f", 0.0591, 0.0208, 0.3705], ["Gd", "8f", 0.2202, 0.0181, 0.13], ["B", "8f", 0.0931, 0.4767, 0.214], ["B", "8f", 0.0955, 0.454, 0.5247], ["O", "4e", 0, 0.3467, 0.25], ["O", "8f", 0.0796, 0.1648, 0.535], ["O", "8f", 0.0877, 0.3686, 0.1057], ["O", "8f", 0.0989, 0.2206, 0.7246], ["O", "8f", 0.1144, 0.4402, 0.9343], ["O", "8f", 0.1742, 0.3153, 0.257], ["F", "8f", 0.2305, 0.0247, 0.4232]], "relaxed_in": "r²SCAN", "starting_structure": "a calculated one from the Materials Project"}, "ground_state": {"method": "r²SCAN", "program": "our DFT code", "energy_above_hull_meV_per_atom": 16, "magnetic_order": "antiferromagnetic", "kind_of_order_is_decided_in_this_method": false}, "notes_on_the_results": {"notes": ["The remaining notes are on the crystal's structure and ground state.", "The magnetic order is undecided, since the lowest states are too close to rank with confidence.", "The gap depends on the order: in r²SCAN and on the same k-points, another state, with a net moment of 7.0 μB per formula unit, has a gap that is 0.06 eV narrower."]}, "run_times": {"this_property": ["Our DFT code, r²SCAN single point with Bader charges, with its SCF unconverged (42 atoms, 96 k-points, spin-polarised): 20 min on 16 vCPUs (AMD EPYC).", "Our DFT code, r²SCAN single point with Bader charges (42 atoms, 96 k-points, spin-polarised): 5.9 min on 32 vCPUs (AMD EPYC).", "Together these used 8.5 vCPU-hours."]}}